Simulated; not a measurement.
{"formula": "AgCoSe2", "space_group": "C2/m", "property": "orbital make-up of the electronic states", "method": {"name": "r²SCAN, with Löwdin's projections of the states", "program": "our DFT code", "known_error": "In our tests on 61 crystals, our DFT code and VASP agreed within 0.05 eV on a centre and 1 point on a share nine times in ten, but another choice of orbitals often changes a share by 10 to 60% of itself, and typically moves a centre by 0.1 eV, or by 0.3 for an early metal's d and 0.7 for a metal's p."}, "notes": ["Our DFT code projects the states on free atoms' orbitals, made orthogonal by Löwdin's method, and our own script averages over energy, so counts and shares are approximate.", "A shell's centre is the mean energy of the middle 80% of its filled states, over all its element's atoms, and its marks are the means around their 10% and 90% points. Its count includes its share of the bonds, so a formally empty shell has one too.", "Energies are from the Fermi level, and states are counted down to −12 eV, or −17 for Se 4p. A shell may have gaps between its marks, so its centre is a mean and needn't be a level. Weight in a distant band can pull a mark far out, and the centre too.", "Densities of states are of both spins, and are converged to about 5%, except beside narrow peaks and in dips. Those at the Fermi level are averaged over about 0.1 eV, so beside a steep edge they take in its tail.", "The rest of the states lies in shells that aren't named, such as most elements' outer s, or in no orbital, as between the atoms. Most metals' empty p shells aren't projected on, so their neighbours' counts and shares take in part of that weight.", "These states are calculated without spin–orbit coupling, which would split Se 4p.", "The remaining notes are on the crystal's structure and ground state.", "r²SCAN puts Cu's and Ag's filled d levels too high, so such a compound's gap is typically 0.6 to 1.1 eV too narrow, and can close."], "structure": {"cell": {"a": 15.009, "b": 3.53, "c": 6.12, "beta": 97.88}, "sites": [["Ag", "4i", 0.2502, 0, 0.7195], ["Co", "2a", 0, 0, 0], ["Co", "2d", 0, 0.5, 0.5], ["Se", "4i", 0.0821, 0, 0.6927], ["Se", "4i", 0.4184, 0, 0.8044]], "relaxed_in": "r²SCAN", "starting_structure": "a calculated one from the Alexandria database"}, "values": {"filled_shells": {"Ag 4d": {"electrons_per_atom": 9.8, "centre_eV": -4.49, "lower_mark_eV": -5.5, "upper_mark_eV": -3.5}, "Co 3d": {"electrons_per_atom": 7.7, "centre_eV": -1.98, "lower_mark_eV": -4.1, "upper_mark_eV": -1.0}, "Se 4p": {"electrons_per_atom": 4.5, "centre_eV": -3.84, "lower_mark_eV": -6.3, "upper_mark_eV": -1.2}}, "states_at_the_fermi_level_per_eV_per_atom": 0.046, "mean_states_per_eV_per_atom_in_ranges_from_the_fermi_level": {"−1.5 to 0 eV": 0.77, "−0.3 to 0 eV": 0.14, "0 to 0.3 eV": 0.08, "0 to 1.5 eV": 0.44}, "shares_at_the_fermi_level_percent": {"Se 4p": 64, "Co 3d": 23, "Ag 4d": 3, "the rest": 11}, "states_at_the_fermi_level_per_eV_per_atom_of_its_element": {"Ag 4d": 0.005, "Co 3d": 0.042, "Se 4p": 0.059}}, "ground_state": {"method": "r²SCAN", "program": "our DFT code", "energy_above_hull_meV_per_atom": 15, "magnetic_order": "none"}, "notes_on_the_results": {"notes": ["Within 1.5 eV of the Fermi level the density of states, per eV and atom and averaged over about 0.1 eV, is highest (2.20) at the lower end of that range. Within 1.5 eV of the Fermi level it is lowest (0.036) at +0.05 eV."]}, "run_times": {"this_property": ["Our DFT code, r²SCAN single point with density of states (8 atoms, 600 k-points, 3,971-point k-mesh for the density of states): 38 s on 16 vCPUs (AMD EPYC)."]}}